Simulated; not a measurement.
{"formula": "Ir2PdZn4", "space_group": "I4/mmm", "property": "Mössbauer parameters", "of": {"nucleus": "193Ir"}, "method": {"name": "r²SCAN", "program": "dft", "known_error": "These runs use's own PAW data, which differ from the ground state's."}, "notes": ["Spin–orbit coupling is left out, which can move the gradients at and beside Ir. In our tests it moved some heavy elements' by next to nothing, and Bi's in Bi₂Se₃ by over half."], "structure": {"cell": {"a": 5.955, "c": 5.924}, "sites": [["Ir", "4c", 0, 0.5, 0], ["Pd", "2a", 0, 0, 0], ["Zn", "8f", 0.25, 0.25, 0.25]], "relaxed_in": "r²SCAN", "starting_structure": "a calculated one from the Alexandria database"}, "values": {"sites": {"Ir": {"isomer_shift_mm_per_s": -0.86, "quadrupole_splitting_mm_per_s": -3.03, "Vzz_1e21_V_per_m2": -18.9, "asymmetry": 0.5, "Vzz_axis": "along c"}}}, "ground_state": {"method": "r²SCAN", "program": "dft", "energy_above_hull_meV_per_atom": 25, "magnetic_order": "none"}, "notes_on_the_results": {"notes": ["The parameters are for atoms at rest. Velocities are for the γ ray of 73 keV. The splitting has the sign of eQVzz, for the ground level's tabulated quadrupole moment Q of +751 mb (Stone, IAEA, INDC(NDS)-0833, 2021).", "By Löwdin's projections in the DFT code, Ir's d orbitals hold 8.59 electrons, and dxy + dx²−y² − (dxz + dyz)/2 − dz² is +0.16, with z along the axis of Vzz. These counts move charge from anions to cations, so they compare only between sites with like neighbours, and to about 0.03 electron. A positive imbalance makes Vzz more positive, but uneven p orbitals, which aren't counted, often outweigh it.", "The isomer shift is against Ir metal, from the density at the nucleus by a straight line that is fitted to the measured shifts of 7 sites. So few sites make the known error itself unsure, and five of them are complex ions, which we calculated in salts of our own choice."]}, "run_times": {"this_property": ["r²SCAN single point with electric field gradients (7 atoms, 16×16×16 k-mesh): 84 s on 4 vCPUs (Intel Xeon).", "r²SCAN single point with electric field gradients on a coarser k-mesh as a check (7 atoms, 1,944 k-points): 19 s on 4 vCPUs (Intel Xeon).", "r²SCAN single point (7 atoms, 864 k-points): 20 s on 4 vCPUs (AMD EPYC).", "Together these used 8.2 vCPU-minutes."]}}